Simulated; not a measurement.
{"formula": "MgFe2Cr3O8", "space_group": "Cm", "property": "altermagnetism and spin splitting", "method": {"name": "r²SCAN+U (U = 2.5 eV on Fe and 1 eV on Cr)", "program": "dft", "known_error": "Its classing of a given order agreed with a second analysis for all 137 antiferromagnets in our tests, so it is as sure as the calculated order and structure."}, "notes": ["The remaining notes are on the crystal's structure and ground state.", "In our tests on oxides, the gap in r²SCAN with a U missed measured ones by 0.5 eV on average, and was about as often too wide as too narrow.", "r²SCAN+U can choose the wrong magnetic order, or give one to a crystal that really has none.", "With a U, an order of the d orbitals can distort a crystal far more than it really does."], "values": {"is_altermagnet": false, "largest_spin_moment_within_a_sphere_μB": 3.99}, "structure": {"cell": {"a": 10.271, "b": 5.931, "c": 5.913, "beta": 124.68}, "sites": [["Mg", "2a", 0, 0, 0], ["Fe", "2a", 0.2482, 0, 0.7503], ["Fe", "2a", 0.6233, 0, 0.8718], ["Cr", "2a", 0.6258, 0, 0.3717], ["Cr", "4b", 0.3744, 0.2502, 0.3729], ["O", "2a", 0.3856, 0, 0.6098], ["O", "2a", 0.3884, 0, 0.1606], ["O", "2a", 0.8641, 0, 0.1363], ["O", "2a", 0.8636, 0, 0.5903], ["O", "4b", 0.1105, 0.2721, 0.6047], ["O", "4b", 0.137, 0.2692, 0.1375]], "relaxed_in": "r²SCAN+U (U = 2.5 eV on Fe and 1 eV on Cr)", "starting_structure": "a calculated one from the Materials Project"}, "ground_state": {"method": "r²SCAN+U", "program": "dft", "energy_above_hull_meV_per_atom": 11, "magnetic_order": "antiferromagnetic"}, "notes_on_the_results": {"notes": ["In the calculated order, spins are opposed in all of the Cr1–Fe2 pairs at 2.94 Å and in all of the Cr1–Cr2 pairs at 2.95 Å. An element's sites are numbered as they come in the structure. The real crystal's pattern can be another.", "It isn't an altermagnet, since a translation takes one spin's atoms to the other's, which makes the two spins' bands the same at every k-point. None of the orders that were searched is one.", "The remaining notes are on the crystal's structure and ground state.", "The crystal's structure is within 0.1 Å of space group R3m.", "The crystal's relaxation began in space group R3m with 14 atoms in the primitive cell, and didn't keep that symmetry."]}}